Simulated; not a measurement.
{"material": "Zn₀.₁₂₅Cd₀.₈₇₅S₀.₅₆₂₅Te₀.₄₃₇₅/GaAs₀.₁₈₇₅Sb₀.₈₁₂₅ on InAs(110)", "family": "junctions between semiconductors of different families", "design": {"substrate": "InAs", "face": "110", "first": "Zn0.125Cd0.875S0.5625Te0.4375", "second": "GaAs0.1875Sb0.8125"}, "junction": "Zn₀.₁₂₅Cd₀.₈₇₅S₀.₅₆₂₅Te₀.₄₃₇₅/GaAs₀.₁₈₇₅Sb₀.₈₁₂₅ on InAs(110)", "substrate": "InAs", "face": "110", "method": "VASP. Each layer is strained to the substrate's lattice and relaxed in r²SCAN+rVV10. Its band edges are HSE06's, plus the shift that spin–orbit coupling gives the valence edge in r²SCAN. A superlattice of the two, relaxed in r²SCAN, lines them up. An alloy's conduction edge is the centre of its lowest unfolded valley. Its valence edge comes from the centre of its cell's three top levels, split again by the standard three-band formula, with its parents' calculated splitting under this strain and the cell's own strength of spin–orbit coupling.", "check_against_measurements": {"summary": "Against 14 measured junctions between families, the barrier for holes missed by 0.38 eV on average and by up to 0.75. Ten have germanium or its tin alloy as one side, six of them from one laboratory, and all ten steps came out too large in size. Only two join a III–V to a II–VI, and both came out about 0.2 eV too small. The other two, with silicon and copper chloride, came out 0.6 eV too small, and silicon-rich layers were left out of these rules after that was seen. Ten were measured on (001), where the offset depends on the interface's make-up, and all were calculated on (110). Barriers for electrons missed by 0.34 on average, their changes were no better than predicting none, and the gaps weren't scored.", "properties": {"barrier for holes": {"bar": "missed, with values 0.38 eV off on average against a bar of 0.34, though its error in a change is 0.17 where predicting no change has 0.49", "least_change_taken_as_resolved": "0.65 eV"}}, "failed": {"barrier for electrons": "an error in a change of 0.34 eV, against a bar of 0.17 and 0.33 for predicting no change"}}, "limits": "The atoms are at rest and the interfaces abrupt. Each layer is taken as coherent and uniform, whether or not it could be grown so. This method's gaps are mostly too small, by up to about 0.3 eV in cubic III–V compounds, 0.5 in cubic II–VI ones and 0.9 in ZnO, so it can close a narrow gap that is really open. Real interfaces between families mix and dope each other, which is left out. Against the centre of the top levels in cells of 256 atoms, in r²SCAN without spin–orbit coupling, an alloy's valence edge was mostly within 0.04 eV, but up to 0.12 too low in alloys of very unlike anions, whose highest, partly localised level lay up to 0.18 above it. The small cell also mixes the valleys, so the conduction edge can lie 0.3 eV above the cell's lowest level, and is then uncertain by about 0.1.", "definition": "A barrier is the step in energy that a carrier meets in passing from the first layer into the second, as the mean of the superlattice's two interfaces. For electrons it is the second layer's conduction edge less the first's, and for holes the first layer's valence edge less the second's.", "barriers_eV": {"HSE06": {"electrons": 0.125, "holes": -1.099}, "HSE06 with spin–orbit coupling": {"electrons": 0.125, "holes": -1.105}}, "alignment_as_calculated": "of type II, with electrons in the first layer and holes in the second, whose edges lie 0.25 eV apart (within the method's error of touching), though its smaller barrier is near enough to zero for the method's error to change the type", "first_layer": {"material": "Zn0.125Cd0.875S0.5625Te0.4375", "cell": "one special quasirandom structure of 32 atoms", "unstrained_a_by_Vegards_law_A": 6.095, "mean_strain_in_plane_percent": -0.15, "strain_along_growth_axis_percent": -0.12, "mean_tensile_stress_in_plane_GPa": 0.0, "mean_bond_lengths_A": {"Cd–S": 2.564, "Cd–Te": 2.796, "Zn–S": 2.375, "Zn–Te": 2.66}, "band_gap_eV": {"HSE06": 1.52, "HSE06 with spin–orbit coupling": 1.356}, "HSE06_valleys_above_conduction_edge_eV": {"Γ": [0.0], "L": [1.53, 1.54, 1.53, 1.49], "X": [1.99, 2.0, 1.89], "Δ": [2.09, 2.11, 2.0]}, "splitting_of_top_two_valence_bands_from_its_parents_under_this_strain_eV": 0.009, "small_cells_own_highest_level_above_the_valence_edge_eV": 0.149, "structure_before_relaxing": {"cell_A": [[8.607, 0.0, 0.0], [0.0, 12.172, 0.0], [0.0, 0.0, 8.627]], "symbols": ["Zn", "S", "Cd", "S", "Cd", "Te", "Cd", "Te", "Cd", "S", "Cd", "Te", "Cd", "Te", "Cd", "Te", "Cd", "S", "Cd", "S", "Cd", "S", "Zn", "S", "Cd", "S", "Cd", "S", "Cd", "Te", "Cd", "Te"], "positions_A": [[0.0, 0.0, 1.078], [0.0, 1.522, 3.235], [2.152, 3.043, 3.235], [2.152, 4.564, 1.078], [0.0, 0.0, 5.392], [0.0, 1.522, 7.549], [2.152, 3.043, 7.549], [2.152, 4.564, 5.392], [0.0, 6.086, 1.078], [0.0, 7.608, 3.235], [2.152, 9.129, 3.235], [2.152, 10.65, 1.078], [0.0, 6.086, 5.392], [0.0, 7.608, 7.549], [2.152, 9.129, 7.549], [2.152, 10.65, 5.392], [4.303, 0.0, 1.078], [4.303, 1.522, 3.235], [6.455, 3.043, 3.235], [6.455, 4.564, 1.078], [4.303, 0.0, 5.392], [4.303, 1.522, 7.549], [6.455, 3.043, 7.549], [6.455, 4.564, 5.392], [4.303, 6.086, 1.078], [4.303, 7.608, 3.235], [6.455, 9.129, 3.235], [6.455, 10.65, 1.078], [4.303, 6.086, 5.392], [4.303, 7.608, 7.549], [6.455, 9.129, 7.549], [6.455, 10.65, 5.392]]}, "structure_after_relaxing": {"cell_A": [[8.607, 0.0, 0.0], [0.0, 12.172, 0.0], [0.0, 0.0, 8.609]], "symbols": ["Zn", "S", "Cd", "S", "Cd", "Te", "Cd", "Te", "Cd", "S", "Cd", "Te", "Cd", "Te", "Cd", "Te", "Cd", "S", "Cd", "S", "Cd", "S", "Zn", "S", "Cd", "S", "Cd", "S", "Cd", "Te", "Cd", "Te"], "positions_A": [[-0.198, 0.046, 1.236], [-0.084, 1.536, 3.047], [2.118, 2.826, 3.054], [2.166, 4.513, 1.159], [-0.009, 0.22, 5.228], [-0.14, 1.594, 7.676], [2.27, 3.048, 7.7], [2.156, 4.487, 5.303], [-0.038, 5.815, 1.175], [-0.063, 7.464, 3.156], [2.155, 8.814, 3.176], [2.073, 10.835, 1.178], [-0.21, 5.993, 5.25], [-0.055, 7.517, 7.576], [2.135, 9.207, 7.547], [2.217, 10.737, 5.257], [4.475, 0.169, 1.072], [4.353, 1.622, 3.173], [6.454, 3.05, 3.209], [6.423, 4.404, 1.01], [4.35, 0.386, 5.409], [4.472, 1.726, 7.601], [6.342, 3.179, 7.556], [6.425, 4.364, 5.448], [4.328, 5.863, 1.203], [4.378, 7.5, 3.161], [6.469, 8.995, 3.058], [6.538, 10.819, 1.219], [4.492, 6.043, 5.255], [4.373, 7.566, 7.6], [6.497, 9.385, 7.75], [6.418, 10.686, 5.301]]}}, "second_layer": {"material": "GaAs0.1875Sb0.8125", "cell": "one special quasirandom structure of 32 atoms", "unstrained_a_by_Vegards_law_A": 6.023, "mean_strain_in_plane_percent": 1.05, "strain_along_growth_axis_percent": -0.47, "mean_tensile_stress_in_plane_GPa": 1.3, "mean_bond_lengths_A": {"Ga–As": 2.51, "Ga–Sb": 2.65}, "band_gap_eV": {"HSE06": 0.546, "HSE06 with spin–orbit coupling": 0.377}, "HSE06_valleys_above_conduction_edge_eV": {"Γ": [0.0], "L": [0.32, 0.32, 0.47, 0.47], "Δ": [0.82, 0.8, 0.83], "X": [0.89, 0.85, 0.88]}, "splitting_of_top_two_valence_bands_from_its_parents_under_this_strain_eV": 0.081, "small_cells_own_highest_level_above_the_valence_edge_eV": 0.011, "structure_before_relaxing": {"cell_A": [[8.607, 0.0, 0.0], [0.0, 12.172, 0.0], [0.0, 0.0, 8.465]], "symbols": ["Ga", "As", "Ga", "As", "Ga", "Sb", "Ga", "Sb", "Ga", "As", "Ga", "Sb", "Ga", "Sb", "Ga", "Sb", "Ga", "Sb", "Ga", "Sb", "Ga", "Sb", "Ga", "Sb", "Ga", "Sb", "Ga", "Sb", "Ga", "Sb", "Ga", "Sb"], "positions_A": [[0.0, 0.0, 1.058], [0.0, 1.522, 3.174], [2.152, 3.043, 3.174], [2.152, 4.564, 1.058], [0.0, 0.0, 5.29], [0.0, 1.522, 7.407], [2.152, 3.043, 7.407], [2.152, 4.564, 5.29], [0.0, 6.086, 1.058], [0.0, 7.608, 3.174], [2.152, 9.129, 3.174], [2.152, 10.65, 1.058], [0.0, 6.086, 5.29], [0.0, 7.608, 7.407], [2.152, 9.129, 7.407], [2.152, 10.65, 5.29], [4.303, 0.0, 1.058], [4.303, 1.522, 3.174], [6.455, 3.043, 3.174], [6.455, 4.564, 1.058], [4.303, 0.0, 5.29], [4.303, 1.522, 7.407], [6.455, 3.043, 7.407], [6.455, 4.564, 5.29], [4.303, 6.086, 1.058], [4.303, 7.608, 3.174], [6.455, 9.129, 3.174], [6.455, 10.65, 1.058], [4.303, 6.086, 5.29], [4.303, 7.608, 7.407], [6.455, 9.129, 7.407], [6.455, 10.65, 5.29]]}, "structure_after_relaxing": {"cell_A": [[8.607, 0.0, 0.0], [0.0, 12.172, 0.0], [0.0, 0.0, 8.478]], "symbols": ["Ga", "As", "Ga", "As", "Ga", "Sb", "Ga", "Sb", "Ga", "As", "Ga", "Sb", "Ga", "Sb", "Ga", "Sb", "Ga", "Sb", "Ga", "Sb", "Ga", "Sb", "Ga", "Sb", "Ga", "Sb", "Ga", "Sb", "Ga", "Sb", "Ga", "Sb"], "positions_A": [[0.002, 0.075, 1.154], [0.019, 1.557, 3.158], [2.063, 3.042, 3.094], [2.11, 4.568, 1.1], [0.016, 0.102, 5.199], [0.015, 1.555, 7.434], [2.128, 3.141, 7.521], [2.12, 4.571, 5.275], [0.085, 6.079, 1.148], [0.021, 7.582, 3.16], [2.058, 9.04, 3.179], [2.118, 10.656, 1.094], [0.006, 6.157, 5.201], [0.018, 7.59, 7.43], [2.131, 9.152, 7.415], [2.118, 10.661, 5.261], [4.306, -0.035, 1.08], [4.292, 1.552, 3.162], [6.552, 2.958, 3.172], [6.478, 4.572, 1.093], [4.292, -0.007, 5.28], [4.286, 1.552, 7.437], [6.472, 3.063, 7.422], [6.491, 4.57, 5.263], [4.198, 5.975, 1.085], [4.288, 7.588, 3.165], [6.555, 9.018, 3.162], [6.493, 10.654, 1.093], [4.302, 6.053, 5.283], [4.284, 7.588, 7.438], [6.474, 9.122, 7.432], [6.492, 10.656, 5.263]]}}, "superlattice_before_relaxing": {"cell_A": [[8.607, 0.0, 0.0], [0.0, 12.172, 0.0], [0.0, 0.0, 34.175]], "symbols": ["Zn", "S", "Cd", "S", "Cd", "Te", "Cd", "Te", "Cd", "S", "Cd", "Te", "Cd", "Te", "Cd", "Te", "Cd", "S", "Cd", "S", "Cd", "S", "Zn", "S", "Cd", "S", "Cd", "S", "Cd", "Te", "Cd", "Te", "Zn", "S", "Cd", "S", "Cd", "Te", "Cd", "Te", "Cd", "S", "Cd", "Te", "Cd", "Te", "Cd", "Te", "Cd", "S", "Cd", "S", "Cd", "S", "Zn", "S", "Cd", "S", "Cd", "S", "Cd", "Te", "Cd", "Te", "Ga", "As", "Ga", "As", "Ga", "Sb", "Ga", "Sb", "Ga", "As", "Ga", "Sb", "Ga", "Sb", "Ga", "Sb", "Ga", "Sb", "Ga", "Sb", "Ga", "Sb", "Ga", "Sb", "Ga", "Sb", "Ga", "Sb", "Ga", "Sb", "Ga", "Sb", "Ga", "As", "Ga", "As", "Ga", "Sb", "Ga", "Sb", "Ga", "As", "Ga", "Sb", "Ga", "Sb", "Ga", "Sb", "Ga", "Sb", "Ga", "Sb", "Ga", "Sb", "Ga", "Sb", "Ga", "Sb", "Ga", "Sb", "Ga", "Sb", "Ga", "Sb"], "positions_A": [[8.409, 0.046, 1.236], [8.523, 1.536, 3.047], [2.118, 2.826, 3.054], [2.166, 4.513, 1.159], [8.598, 0.22, 5.228], [8.466, 1.594, 7.676], [2.27, 3.048, 7.7], [2.156, 4.487, 5.303], [8.569, 5.815, 1.175], [8.544, 7.464, 3.156], [2.155, 8.814, 3.176], [2.073, 10.835, 1.178], [8.397, 5.993, 5.25], [8.552, 7.517, 7.576], [2.135, 9.207, 7.547], [2.217, 10.737, 5.257], [4.475, 0.169, 1.072], [4.353, 1.622, 3.173], [6.454, 3.05, 3.209], [6.423, 4.404, 1.01], [4.35, 0.386, 5.409], [4.472, 1.726, 7.601], [6.342, 3.179, 7.556], [6.425, 4.364, 5.448], [4.328, 5.863, 1.203], [4.378, 7.5, 3.161], [6.469, 8.995, 3.058], [6.538, 10.819, 1.219], [4.492, 6.043, 5.255], [4.373, 7.566, 7.6], [6.497, 9.385, 7.75], [6.418, 10.686, 5.301], [8.409, 0.046, 9.845], [8.523, 1.536, 11.656], [2.118, 2.826, 11.663], [2.166, 4.513, 9.768], [8.598, 0.22, 13.837], [8.466, 1.594, 16.285], [2.27, 3.048, 16.309], [2.156, 4.487, 13.913], [8.569, 5.815, 9.784], [8.544, 7.464, 11.765], [2.155, 8.814, 11.785], [2.073, 10.835, 9.787], [8.397, 5.993, 13.859], [8.552, 7.517, 16.186], [2.135, 9.207, 16.156], [2.217, 10.737, 13.866], [4.475, 0.169, 9.682], [4.353, 1.622, 11.782], [6.454, 3.05, 11.819], [6.423, 4.404, 9.619], [4.35, 0.386, 14.018], [4.472, 1.726, 16.21], [6.342, 3.179, 16.165], [6.425, 4.364, 14.057], [4.328, 5.863, 9.813], [4.378, 7.5, 11.77], [6.469, 8.995, 11.667], [6.538, 10.819, 9.828], [4.492, 6.043, 13.864], [4.373, 7.566, 16.209], [6.497, 9.385, 16.359], [6.418, 10.686, 13.91], [0.002, 0.075, 18.372], [0.019, 1.557, 20.376], [2.063, 3.042, 20.312], [2.11, 4.568, 18.318], [0.016, 0.102, 22.417], [0.015, 1.555, 24.652], [2.128, 3.141, 24.739], [2.12, 4.571, 22.493], [0.085, 6.079, 18.366], [0.021, 7.582, 20.378], [2.058, 9.04, 20.397], [2.118, 10.656, 18.313], [0.006, 6.157, 22.42], [0.018, 7.59, 24.648], [2.131, 9.152, 24.634], [2.118, 10.661, 22.479], [4.306, 12.137, 18.298], [4.292, 1.552, 20.38], [6.552, 2.958, 20.39], [6.478, 4.572, 18.311], [4.292, 12.165, 22.498], [4.286, 1.552, 24.656], [6.472, 3.063, 24.64], [6.491, 4.57, 22.481], [4.198, 5.975, 18.303], [4.288, 7.588, 20.383], [6.555, 9.018, 20.38], [6.493, 10.654, 18.311], [4.302, 6.053, 22.501], [4.284, 7.588, 24.656], [6.474, 9.122, 24.65], [6.492, 10.656, 22.481], [0.002, 0.075, 26.85], [0.019, 1.557, 28.854], [2.063, 3.042, 28.79], [2.11, 4.568, 26.796], [0.016, 0.102, 30.896], [0.015, 1.555, 33.13], [2.128, 3.141, 33.217], [2.12, 4.571, 30.971], [0.085, 6.079, 26.844], [0.021, 7.582, 28.856], [2.058, 9.04, 28.875], [2.118, 10.656, 26.791], [0.006, 6.157, 30.898], [0.018, 7.59, 33.126], [2.131, 9.152, 33.112], [2.118, 10.661, 30.957], [4.306, 12.137, 26.776], [4.292, 1.552, 28.858], [6.552, 2.958, 28.868], [6.478, 4.572, 26.79], [4.292, 12.165, 30.976], [4.286, 1.552, 33.134], [6.472, 3.063, 33.118], [6.491, 4.57, 30.959], [4.198, 5.975, 26.781], [4.288, 7.588, 28.861], [6.555, 9.018, 28.858], [6.493, 10.654, 26.789], [4.302, 6.053, 30.98], [4.284, 7.588, 33.134], [6.474, 9.122, 33.128], [6.492, 10.656, 30.96]]}, "superlattice_after_relaxing": {"cell_A": [[8.607, 0.0, 0.0], [0.0, 12.172, 0.0], [0.0, 0.0, 34.175]], "symbols": ["Zn", "S", "Cd", "S", "Cd", "Te", "Cd", "Te", "Cd", "S", "Cd", "Te", "Cd", "Te", "Cd", "Te", "Cd", "S", "Cd", "S", "Cd", "S", "Zn", "S", "Cd", "S", "Cd", "S", "Cd", "Te", "Cd", "Te", "Zn", "S", "Cd", "S", "Cd", "Te", "Cd", "Te", "Cd", "S", "Cd", "Te", "Cd", "Te", "Cd", "Te", "Cd", "S", "Cd", "S", "Cd", "S", "Zn", "S", "Cd", "S", "Cd", "S", "Cd", "Te", "Cd", "Te", "Ga", "As", "Ga", "As", "Ga", "Sb", "Ga", "Sb", "Ga", "As", "Ga", "Sb", "Ga", "Sb", "Ga", "Sb", "Ga", "Sb", "Ga", "Sb", "Ga", "Sb", "Ga", "Sb", "Ga", "Sb", "Ga", "Sb", "Ga", "Sb", "Ga", "Sb", "Ga", "As", "Ga", "As", "Ga", "Sb", "Ga", "Sb", "Ga", "As", "Ga", "Sb", "Ga", "Sb", "Ga", "Sb", "Ga", "Sb", "Ga", "Sb", "Ga", "Sb", "Ga", "Sb", "Ga", "Sb", "Ga", "Sb", "Ga", "Sb", "Ga", "Sb"], "positions_A": [[8.427, -0.085, 1.077], [8.525, 1.353, 2.958], [2.125, 2.665, 2.89], [2.152, 4.392, 0.975], [8.594, 0.058, 5.16], [8.464, 1.403, 7.631], [2.259, 2.872, 7.627], [2.152, 4.271, 5.198], [8.605, 5.878, 0.995], [8.545, 7.271, 3.165], [2.156, 8.581, 3.172], [2.047, 10.57, 1.145], [8.395, 5.775, 5.236], [8.559, 7.328, 7.545], [2.132, 9.037, 7.469], [2.218, 10.58, 5.188], [4.464, -0.088, 1.125], [4.35, 1.443, 3.18], [6.459, 2.873, 3.18], [6.455, 4.399, 1.074], [4.347, 0.231, 5.424], [4.465, 1.546, 7.614], [6.342, 2.988, 7.545], [6.419, 4.16, 5.434], [4.307, 5.88, 1.004], [4.382, 7.301, 3.145], [6.478, 8.792, 2.965], [6.573, 10.557, 1.037], [4.486, 5.834, 5.225], [4.366, 7.383, 7.553], [6.5, 9.202, 7.628], [6.41, 10.524, 5.186], [8.411, -0.141, 9.804], [8.518, 1.328, 11.631], [2.116, 2.617, 11.599], [2.163, 4.322, 9.715], [8.601, 0.009, 13.832], [8.516, 1.582, 16.196], [2.294, 3.117, 16.431], [2.17, 4.264, 13.863], [8.575, 5.65, 9.777], [8.538, 7.271, 11.78], [2.147, 8.621, 11.738], [2.066, 10.632, 9.737], [8.427, 5.769, 13.873], [8.631, 7.376, 16.18], [2.146, 9.191, 16.228], [2.22, 10.541, 13.823], [4.47, -0.039, 9.681], [4.351, 1.415, 11.782], [6.45, 2.85, 11.747], [6.424, 4.238, 9.581], [4.326, 0.206, 14.05], [4.417, 1.58, 16.256], [6.311, 3.087, 16.09], [6.407, 4.196, 13.962], [4.318, 5.69, 9.777], [4.379, 7.326, 11.739], [6.475, 8.821, 11.588], [6.544, 10.619, 9.729], [4.46, 5.86, 13.825], [4.294, 7.374, 16.199], [6.477, 9.146, 16.265], [6.4, 10.502, 13.834], [-0.005, 0.232, 18.507], [0.019, 1.746, 20.468], [2.063, 3.219, 20.46], [2.119, 4.706, 18.501], [0.017, 0.261, 22.479], [0.015, 1.734, 24.696], [2.129, 3.318, 24.809], [2.116, 4.775, 22.594], [0.049, 6.102, 18.508], [0.014, 7.785, 20.378], [2.069, 9.265, 20.401], [2.153, 10.919, 18.338], [0.008, 6.371, 22.439], [0.014, 7.776, 24.68], [2.134, 9.324, 24.693], [2.113, 10.817, 22.534], [4.354, 12.399, 18.269], [4.294, 1.752, 20.403], [6.554, 3.135, 20.441], [6.464, 4.588, 18.262], [4.288, 12.315, 22.496], [4.288, 1.732, 24.649], [6.475, 3.25, 24.672], [6.495, 4.775, 22.512], [4.233, 6.003, 18.491], [4.293, 7.791, 20.413], [6.543, 9.229, 20.443], [6.492, 10.866, 18.382], [4.3, 6.254, 22.539], [4.288, 7.77, 24.703], [6.474, 9.305, 24.731], [6.492, 10.825, 22.563], [0.0, 0.257, 26.893], [0.023, 1.748, 28.886], [2.065, 3.239, 28.85], [2.11, 4.747, 26.851], [0.002, 0.298, 30.913], [-0.028, 1.587, 33.218], [2.117, 3.131, 33.16], [2.11, 4.752, 31.039], [0.08, 6.248, 26.856], [0.024, 7.76, 28.853], [2.062, 9.222, 28.919], [2.122, 10.843, 26.835], [-0.009, 6.347, 30.884], [-0.017, 7.733, 33.108], [2.13, 9.225, 33.055], [2.112, 10.856, 30.995], [4.307, 12.331, 26.784], [4.285, 1.737, 28.872], [6.548, 3.133, 28.941], [6.474, 4.741, 26.845], [4.301, 12.346, 30.981], [4.324, 1.671, 33.158], [6.486, 3.183, 33.212], [6.501, 4.738, 31.057], [4.196, 6.148, 26.814], [4.282, 7.747, 28.897], [6.548, 9.174, 28.923], [6.488, 10.839, 26.867], [4.317, 6.229, 31.027], [4.334, 7.783, 33.158], [6.498, 9.332, 33.172], [6.496, 10.85, 31.002]]}, "run_times": ["r²SCAN+rVV10 relaxation of a strained layer in VASP, 2 runs (32 atoms): 1,260 to 2,712 s each on 16 vCPUs (AMD EPYC).", "r²SCAN and HSE06 levels of a strained layer in VASP, 2 runs (32 atoms): 2,225 to 4,402 s each on 16 vCPUs (AMD EPYC).", "r²SCAN levels of a strained layer, without and with spin–orbit coupling, in VASP, 2 runs (32 atoms): 1,000 to 1,021 s each on 16 vCPUs (AMD EPYC).", "r²SCAN relaxation of the superlattice in VASP (128 atoms): 4,539 s on 60 vCPUs (Intel Xeon)."]}